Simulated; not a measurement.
{"formula": "Na4SiO4", "space_group": "P-1", "property": "electric field gradients and quadrupole couplings", "method": {"name": "r²SCAN", "program": "dft", "known_error": "In our tests on 74 crystals, 83 quadrupole couplings of various elements lay typically 10% from the measured ones, and within 25% four times in five, though small ones can be far off."}, "notes": ["The gradients are for atoms at rest. Vzz is the tensor's principal value of largest size. A coupling is the size of eQVzz/h, for the isotope's tabulated quadrupole moment Q (Stone, IAEA, INDC(NDS)-0833, 2021). A site's number counts its element's sites in the structure's order.", "The remaining notes are on the crystal's structure and ground state.", "The gap in r²SCAN is typically 20 to 30% too narrow, by our tests."], "caution": "Some of these results are doubtful; see the notes after them.", "structure": {"cell": {"a": 5.554, "b": 5.561, "c": 8.387, "alpha": 71.81, "beta": 80.85, "gamma": 67.52}, "sites": [["Na", "2i", 0.2315, 0.4825, 0.0622], ["Na", "2i", 0.2362, 0.597, 0.67], ["Na", "2i", 0.2566, 0.2357, 0.4814], ["Na", "2i", 0.2665, 0.0457, 0.8901], ["Si", "2i", 0.2242, 0.843, 0.252], ["O", "2i", 0.0419, 0.15, 0.1479], ["O", "2i", 0.0414, 0.6534, 0.3061], ["O", "2i", 0.3537, 0.8466, 0.4129], ["O", "2i", 0.4638, 0.7089, 0.1255]], "relaxed_in": "r²SCAN", "starting_structure": "a calculated one from the Materials Project"}, "values": {"sites": {"Na1": {"Vzz_1e21_V_per_m2": 1.65, "asymmetry": 0.34, "Vzz_axis": "at 78° to its shortest bond (to O)", "isotope": "23Na", "quadrupole_coupling_size_MHz": 4.15, "highest_NQR_line_MHz": 2.11}, "Na2": {"Vzz_1e21_V_per_m2": -1.14, "asymmetry": 0.85, "Vzz_axis": "towards a neighbouring O", "isotope": "23Na", "quadrupole_coupling_size_MHz": 2.87, "highest_NQR_line_MHz": 1.6}, "Na3": {"Vzz_1e21_V_per_m2": -1.31, "asymmetry": 0.64, "Vzz_axis": "at 27° to its shortest bond (to O)", "isotope": "23Na", "quadrupole_coupling_size_MHz": 3.29, "highest_NQR_line_MHz": 1.75}, "Na4": {"Vzz_1e21_V_per_m2": 2.05, "asymmetry": 0.56, "Vzz_axis": "at 78° to its shortest bond (to O)", "isotope": "23Na", "quadrupole_coupling_size_MHz": 5.15, "highest_NQR_line_MHz": 2.7}, "Si": {"Vzz_1e21_V_per_m2": -0.96, "asymmetry": 0.46}, "O1": {"Vzz_1e21_V_per_m2": 4.47, "asymmetry": 0.12, "isotope": "17O", "quadrupole_coupling_size_MHz": 2.76, "highest_NQR_line_MHz": 0.827}, "O2": {"Vzz_1e21_V_per_m2": 4.51, "asymmetry": 0.04, "isotope": "17O", "quadrupole_coupling_size_MHz": 2.79, "highest_NQR_line_MHz": 0.838}, "O3": {"Vzz_1e21_V_per_m2": 3.99, "asymmetry": 0.28, "isotope": "17O", "quadrupole_coupling_size_MHz": 2.47, "highest_NQR_line_MHz": 0.729}, "O4": {"Vzz_1e21_V_per_m2": 4.43, "asymmetry": 0.15, "isotope": "17O", "quadrupole_coupling_size_MHz": 2.74, "highest_NQR_line_MHz": 0.819}}}, "ground_state": {"method": "r²SCAN", "program": "dft", "energy_above_hull_meV_per_atom": 0, "magnetic_order": "none"}, "notes_on_the_results": {"notes": ["Where the asymmetry is near 1, Vzz's sign and axis say little."]}, "run_times": {"this_property": ["r²SCAN single point with electric field gradients (18 atoms, 196 k-points): 8 s on 16 vCPUs (AMD EPYC)."]}}